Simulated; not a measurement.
{"material": "amorphous Al₃O₃N", "defect": "F in place of N", "method": "These results are calculated by density functional theory, in the hybrid HSE06 unless a key names another functional. The film is modelled by 6 periodic cells, with no surface, which were chosen from 12 for a low energy and a wide gap. First the learned potential PET-MAD-S 1.6 quenched them from the melt at about 60 K/ps, with springs to keep hot anions from pairing. r²SCAN then aged each by keeping whichever of over 100 local disturbances lowered it, and r²SCAN+rVV10 relaxed it to zero stress. Plain r²SCAN then relaxed its atoms once more. Each site is a random N atom of a cell. The film only relaxes about the defect, and isn't melted or annealed with it, so an impurity that was there during growth may be bonded otherwise. Our plane-wave PAW DFT code relaxed each charge at fixed volume and spin, first in r²SCAN (500 eV) from distorted starts and from the neighbouring charges' structures, and then in HSE06 (450 eV) from the best of those, at the k-point (¼, ¼, ¼), with Γ too for the band edges. Spin–orbit coupling and zero-point motion are left out. Charged cells have Kumagai and Oba's correction, and vertical levels that of Gake et al., both in our own code, with the film's dielectric constants from perturbation theory in r²SCAN, at Γ in one to three of its cells. A carrier that is trapped away from the defect gets a point charge of its own, even in a neutral cell. With a distant carrier the correction is rough, and can be off by more than the error stated below.", "known_error": "In our tests, mostly on vacancies, H and main-group guests in oxides and nitrides, a site's thermodynamic level in HSE06 moved by 0.05 eV in VASP at the same structures (root mean square), by 0.2 in a cell four times as large, and by 0.2 with 60% more starts, which moved a mean of six sites by 0.1. Most hardly moved, and a few by 1 eV or more. Those starts moved HSE06's vertical levels by 0.4 eV, and formation energies in both HSE06 and r²SCAN by 0.2, apart from two sites in Si₃N₄. Where we compared them, HSE06's gaps of such cells lay from about 1.5 eV under measured ones (SiO₂ and AlN) to about 1 over (Nb₂O₅), so whether a level near an edge is in a real film's gap isn't settled.", "check_against_measurements": "We found no measured level of an identified defect in an amorphous nitride. In HSE06, eleven vertical levels in amorphous oxides were 0.9 eV from measured absorption, photoemission and detrapping energies (root mean square), which misses our bar of 0.6, though an absorption also has the attraction that these leave out. The error in a change was 1.2 eV, against 2.1 for predicting none. HSE06's thermodynamic levels in two silicate glasses failed against redox potentials in melts: under 80% of pairs were in order, and changes were worse than predicting none. A melt compensates each charge and these cells don't, and the errors follow the defect's charge, by about 1 eV for each unit.", "definitions": "A level is the Fermi level at which two relaxed charges are equal in energy, whatever barrier lies between them. A vertical level keeps the atoms of its first charge, and has no attraction between electron and hole. Each method's edges are its own highest filled and lowest empty levels of the same cell with nothing added. They can be tail states, and they and the film's own traps can lie on the miscoordinated atoms that a fast quench leaves. U is the level at which a charge gains an electron less that at which it loses one. It is given only at sites where every carrier is on or beside the defect, so its mean needn't be the difference of the mean levels. A carrier counts as spread if under about half of it lies in a sphere of 15 atoms' volume. So small a cell can't hold a shallow, hydrogen-like state. A state with no unpaired electron is spin-restricted. Each method has its own state of each charge, which is the lowest that it found, except that one with a spread carrier has to be 0.7 eV lower to count, and one with a carrier trapped elsewhere 0.5 eV. Charges that weren't tried can be lower, as the film itself can trap further carriers. A bond is any contact within 0.45 Å of the covalent radii's sum that no third atom bridges at over 80°. But two cations, or two anions, that have two N or O neighbours in common count as bonded only if they share a filled orbital near the gap. Formation energies have the Fermi level at the method's own valence edge, and exchange atoms with F₂ molecules and N₂ molecules. They leave out what the glass itself gained, where undoing the defect shows a gain. An atom's spin or share is that in its Voronoi cell. Where a state lists contacts between the film's cations, two that have an N or O neighbour in common appear only if they share a filled orbital near the gap. A real bond can be missing from that list.", "charges_tried": ["+2", "+1", "0", "−1"], "site": "1 of 6", "place_angstrom": [2.11, 2.83, 4.29], "bonds_of_the_N_that_was_there_in_r2scan": "Al at 1.86, Al at 1.86, Al at 1.91, Al at 1.95 Å", "the_host_cells_atoms_by_number_of_bonds_in_r2scan": {"Al": {"4": 28, "5": 18, "6": 2}, "N": {"4": 16}, "O": {"3": 42, "4": 6}}, "structure_before_relaxing_made_from_the_r2scan_host": {"lattice_angstrom": [[10.774, 0.157, -0.122], [0.156, 10.521, -0.106], [-0.125, -0.107, 10.393]], "positions_angstrom": {"Al1": [5.99, 8.97, 6.45], "Al2": [10.01, 6.45, 3.83], "Al3": [9.03, 1.43, 5.79], "Al4": [8.91, 4.78, 9.29], "Al5": [5.64, 1.36, 5.29], "Al6": [7.68, 0.82, 0.96], "Al7": [2.91, 2.69, 2.61], "Al8": [1.27, 5.14, 8.08], "Al9": [4.89, 2.21, 9.53], "Al10": [9.44, 9.03, 2.05], "Al11": [3.37, 8.53, 4.75], "Al12": [6.07, 7.65, 3.89], "Al13": [5.68, 3.26, 1.41], "Al14": [7.52, 6.14, 5.97], "Al15": [10.36, 1.23, 1.78], "Al16": [0.39, 3.53, 4.42], "Al17": [7.42, 10.26, 3.69], "Al18": [6.94, 5.5, 3.08], "Al19": [7.24, 8.26, 1.04], "Al20": [1.81, 1.63, 10.02], "Al21": [9.11, 9.63, 8.13], "Al22": [4.69, 8.65, 9.72], "Al23": [5.06, 0.33, 1.96], "Al24": [8.85, 3.89, 2.1], "Al25": [1.78, 0.96, 4.71], "Al26": [5.54, 5.31, 9.24], "Al27": [4.84, 6.03, 6.11], "Al28": [10.25, 7.15, 7.22], "Al29": [6.33, 3.28, 6.9], "Al30": [2.38, 6.76, 10.2], "Al31": [2.74, 8.06, 7.6], "Al32": [7.39, 7.44, 8.73], "Al33": [1.24, 9.18, -0.06], "Al34": [1.91, 7.12, 2.56], "Al35": [1.87, 6.08, 5.5], "Al36": [10.3, 6.59, 0.78], "Al37": [6.49, 0.01, 8.87], "Al38": [3.19, 3.37, 5.77], "Al39": [1.0, 2.23, 6.86], "Al40": [0.38, 3.56, 1.07], "Al41": [0.56, 10.11, 7.22], "Al42": [9.68, 1.63, 9.02], "Al43": [9.36, 4.03, 6.96], "Al44": [2.33, 10.33, 2.22], "Al45": [8.98, 8.81, 5.14], "Al46": [3.57, 0.42, 7.5], "Al47": [3.39, 4.56, 0.68], "Al48": [4.64, 7.42, 1.71], "N49": [1.4, 6.79, 7.15], "N50": [10.15, 3.0, 5.73], "N51": [7.06, 8.84, 4.82], "N52": [2.14, 3.19, 0.93], "N53": [9.74, 4.83, 0.56], "N54": [3.16, 6.29, 1.48], "N55": [6.66, 8.75, 9.76], "N56": [10.15, 5.36, 7.97], "N57": [4.9, 3.92, 10.24], "N58": [5.91, 1.47, 0.71], "N59": [2.81, 8.33, 9.42], "N60": [6.42, 7.02, 2.15], "N61": [4.21, 7.85, 6.32], "N62": [7.74, 9.84, 1.96], "N63": [6.2, 5.98, 4.72], "O64": [4.31, 3.71, 2.37], "O65": [7.42, 9.76, 7.37], "O66": [1.89, 8.7, 1.81], "O67": [4.75, -0.51, 8.6], "O68": [4.79, 9.22, 1.15], "O69": [10.84, 9.83, 8.81], "O70": [1.8, 3.84, 6.99], "O71": [7.35, 5.7, 9.3], "O72": [8.72, 5.33, 3.31], "O73": [2.31, 5.14, 9.49], "O74": [9.72, 8.23, 3.62], "O75": [10.38, 10.09, 1.11], "O76": [4.94, 2.91, 5.73], "O77": [0.61, 7.18, 10.34], "O78": [9.13, 6.86, 5.64], "O79": [7.71, 4.49, 6.58], "O80": [4.86, 6.79, 9.92], "O81": [5.05, 10.56, 6.09], "O82": [8.79, 0.1, 4.65], "O83": [4.45, 8.07, 3.44], "O84": [2.8, 10.04, 4.12], "O85": [5.85, 0.78, 3.61], "O86": [10.16, 8.96, 6.5], "O87": [1.85, 0.24, 0.53], "O88": [3.33, 1.58, 9.03], "O89": [7.06, 4.02, 2.12], "O90": [2.33, 9.75, 7.17], "O91": [3.51, 1.04, 2.34], "O92": [2.07, 7.37, 4.32], "O93": [0.46, 5.27, 4.8], "O94": [2.72, 1.62, 6.4], "O95": [0.7, 1.71, 8.53], "O96": [9.4, 0.74, 7.43], "O97": [7.26, 1.95, 5.84], "O98": [10.54, 3.45, 2.64], "O99": [5.31, 4.86, 7.5], "O100": [0.86, 0.83, 3.06], "O101": [0.33, 6.33, 2.46], "O102": [8.96, 7.67, 1.02], "O103": [6.68, 7.24, 7.11], "O104": [3.39, 5.18, 5.51], "O105": [10.62, 2.14, 0.23], "O106": [0.5, 0.65, 5.9], "O107": [8.19, 0.52, 9.65], "O108": [8.87, 3.16, 8.53], "O109": [6.04, 1.97, 8.24], "O110": [8.69, 1.96, 1.89], "O111": [9.06, 7.84, 8.43], "F112": [2.11, 2.83, 4.29]}}, "gap_in_hse06_ev": 4.67, "gap_in_r2scan_ev": 3.72, "levels": [{"charges": "+2/+1", "above_valence_edge_in_hse06_ev": 3.65, "below_conduction_edge_in_hse06_ev": 1.01, "above_valence_edge_in_r2scan_ev": 2.87, "notes_on_hse06": ["Here a carrier lies mainly on the film's atoms beyond the defect's first neighbours at charge +1, in a trap that the film has anyway or that the defect made."]}, {"charges": "+1/0", "above_valence_edge_in_hse06_ev": 2.74, "below_conduction_edge_in_hse06_ev": 1.93, "above_valence_edge_in_r2scan_ev": 2.11, "notes_on_hse06": ["Here a carrier lies mainly on the film's atoms beyond the defect's first neighbours at charge +1 and 0, in a trap that the film has anyway or that the defect made."]}, {"charges": "0/−1", "above_valence_edge_in_hse06_ev": 4.23, "below_conduction_edge_in_hse06_ev": 0.44, "above_valence_edge_in_r2scan_ev": 3.41, "notes_on_hse06": ["Here a carrier lies mainly on the film's atoms beyond the defect's first neighbours at charge 0 and −1, in a trap that the film has anyway or that the defect made."]}, {"charges": "+2/0", "above_valence_edge_in_hse06_ev": 3.2, "below_conduction_edge_in_hse06_ev": 1.47, "above_valence_edge_in_r2scan_ev": 2.49, "notes_on_hse06": ["Here a carrier lies mainly on the film's atoms beyond the defect's first neighbours at charge 0, in a trap that the film has anyway or that the defect made."]}], "states_in_hse06": [{"charge": "+2", "unpaired_electrons": 0, "lowest_of_the_charges_tried_at_fermi_levels": "below 3.20 eV", "formation_energy_in_hse06_ev": -6.45, "formation_energy_in_r2scan_ev": -4.94, "correction_included_in_hse06_ev": 0.68, "bonds_of_the_added_F": "Al at 1.79, Al at 1.87 Å", "unpaired_electrons_tried_in_either_method": [0], "starts": {"HSE06": 1, "r²SCAN": 12}, "largest_force_ev_per_angstrom": 0.024, "relaxed_positions_of_atoms_that_moved_over_0.15_angstrom": {"Al1": [5.93, 9.08, 6.59], "Al3": [9.39, 1.24, 5.66], "Al5": [4.45, 1.38, 5.2], "Al6": [7.93, 0.82, 1.11], "Al7": [2.76, 2.54, 2.36], "Al9": [5.03, 2.18, 9.51], "Al10": [9.26, 9.41, 2.61], "Al12": [6.17, 7.79, 3.96], "Al14": [7.47, 5.99, 6.13], "Al15": [10.41, 1.65, 1.87], "Al16": [0.33, 3.66, 4.25], "Al17": [7.28, 10.72, 4.21], "Al19": [7.33, 8.39, 1.24], "Al22": [4.7, 8.59, 9.86], "Al23": [5.36, 0.33, 2.07], "Al24": [8.77, 4.07, 1.97], "Al25": [1.62, 0.58, 4.52], "Al27": [4.9, 6.35, 6.16], "Al29": [6.68, 2.64, 6.73], "Al33": [1.37, 9.11, -0.17], "Al36": [10.21, 6.84, 0.78], "Al37": [6.56, -0.05, 9.13], "Al38": [3.79, 4.05, 6.62], "Al39": [1.24, 2.24, 6.65], "Al40": [0.36, 3.74, 0.85], "Al41": [0.54, 10.22, 7.36], "Al43": [9.43, 3.92, 6.89], "Al44": [2.88, 10.09, 1.84], "Al45": [8.87, 8.71, 5.3], "Al46": [3.63, 0.19, 7.78], "Al48": [4.71, 7.28, 1.74], "N50": [10.38, 2.96, 5.62], "N51": [7.0, 9.03, 5.02], "N52": [2.09, 3.19, 0.75], "N53": [9.68, 5.02, 0.49], "N55": [6.66, 8.73, 9.97], "N60": [6.52, 7.1, 2.24], "N61": [4.16, 8.04, 6.32], "N62": [7.39, 10.06, 2.25], "O64": [4.2, 3.61, 2.25], "O65": [7.4, 9.64, 7.59], "O66": [1.76, 8.74, 1.7], "O67": [4.83, -0.65, 8.72], "O68": [4.55, 9.26, 1.26], "O70": [2.08, 3.77, 7.12], "O74": [9.66, 8.16, 3.81], "O75": [9.95, 10.58, 1.56], "O76": [5.0, 2.87, 6.05], "O78": [9.0, 6.83, 5.84], "O79": [7.68, 4.24, 6.54], "O80": [4.9, 6.77, 10.15], "O81": [4.88, 10.65, 6.27], "O82": [8.97, -0.05, 4.45], "O84": [2.88, 9.93, 3.88], "O85": [5.53, 0.93, 3.86], "O86": [10.1, 8.94, 6.64], "O87": [1.96, 0.21, 0.38], "O88": [3.42, 1.59, 8.89], "O89": [6.96, 4.17, 2.11], "O91": [3.66, 1.04, 2.23], "O94": [2.65, 1.68, 5.52], "O95": [0.85, 1.56, 8.29], "O97": [7.58, 1.61, 5.59], "O98": [10.55, 3.56, 2.47], "O99": [4.85, 5.14, 7.58], "O100": [1.14, 1.32, 3.0], "O102": [9.07, 8.07, 1.29], "O103": [6.52, 7.17, 7.2], "O104": [3.46, 5.38, 5.51], "O106": [0.45, 0.46, 5.8], "O109": [6.23, 1.79, 8.27], "O110": [8.66, 2.28, 1.81], "O111": [9.05, 7.75, 8.57], "F112": [2.05, 3.53, 3.78]}}, {"charge": "+1", "unpaired_electrons": 1, "carriers": "some trapped elsewhere in the film", "formation_energy_in_hse06_ev": -2.79, "formation_energy_in_r2scan_ev": -2.07, "correction_included_in_hse06_ev": 0.27, "bonds_of_the_added_F": "Al at 1.77, Al at 1.94 Å", "atoms_with_most_spin": [{"atom": "Al5", "spin": 0.35, "from_the_added_atom_angstrom": 3.3, "bonds": "O at 1.79, O at 1.80, O at 1.84, O at 2.13 Å"}, {"atom": "Al7", "spin": 0.19, "from_the_added_atom_angstrom": 1.9, "bonds": "O at 1.76, O at 1.78, F at 1.94, N at 1.94 Å"}], "other_minima": [{"uncorrected_energy_over_this_in_hse06_ev": 0.1, "unpaired_electrons": 1}, {"uncorrected_energy_over_this_in_hse06_ev": 0.31, "unpaired_electrons": 1}], "unpaired_electrons_tried_in_either_method": [1], "starts": {"HSE06": 3, "r²SCAN": 20}, "largest_force_ev_per_angstrom": 0.014, "relaxed_positions_of_atoms_that_moved_over_0.15_angstrom": {"Al1": [5.87, 9.23, 6.54], "Al3": [9.37, 1.23, 5.65], "Al5": [4.4, 1.46, 4.95], "Al6": [7.92, 0.81, 1.06], "Al7": [2.99, 2.55, 2.54], "Al10": [9.22, 9.38, 2.53], "Al12": [6.17, 7.79, 3.92], "Al14": [7.48, 5.96, 6.04], "Al15": [10.38, 1.62, 1.91], "Al16": [0.29, 3.69, 4.35], "Al17": [7.26, 10.72, 4.12], "Al19": [7.28, 8.4, 1.14], "Al23": [5.31, 0.25, 1.95], "Al24": [8.79, 4.04, 2.0], "Al25": [1.66, 0.69, 4.7], "Al27": [4.93, 6.38, 6.17], "Al29": [6.62, 2.63, 6.64], "Al33": [1.37, 9.13, -0.18], "Al36": [10.23, 6.83, 0.81], "Al37": [6.53, 0.0, 9.05], "Al38": [3.77, 4.08, 6.57], "Al39": [1.19, 2.38, 6.87], "Al40": [0.41, 3.73, 0.97], "Al44": [2.44, 10.37, 2.05], "Al45": [8.82, 8.75, 5.24], "N50": [10.38, 2.96, 5.7], "N51": [6.96, 9.04, 4.97], "N53": [9.73, 5.0, 0.54], "N58": [6.04, 1.43, 0.58], "N61": [4.17, 8.07, 6.33], "N62": [7.4, 10.02, 2.17], "O66": [1.76, 8.79, 1.75], "O70": [2.06, 3.91, 7.14], "O74": [9.6, 8.17, 3.76], "O75": [9.95, 10.55, 1.5], "O76": [4.97, 2.91, 5.94], "O78": [9.02, 6.8, 5.75], "O79": [7.67, 4.22, 6.5], "O81": [4.87, 10.73, 6.09], "O82": [8.92, -0.04, 4.39], "O84": [2.88, 10.02, 3.98], "O85": [5.58, 0.94, 3.69], "O86": [10.04, 8.92, 6.58], "O89": [7.0, 4.19, 2.02], "O91": [3.64, 0.98, 2.02], "O94": [2.56, 1.59, 6.02], "O97": [7.56, 1.62, 5.54], "O99": [4.85, 5.12, 7.55], "O100": [1.12, 1.11, 3.02], "O102": [9.04, 8.03, 1.22], "O103": [6.55, 7.08, 7.15], "O104": [3.46, 5.43, 5.49], "O106": [0.33, 0.37, 5.74], "O109": [6.18, 1.82, 8.2], "O110": [8.63, 2.24, 1.87], "F112": [2.0, 3.46, 3.93]}}, {"charge": "0", "unpaired_electrons": 0, "carriers": "some trapped elsewhere in the film", "lowest_of_the_charges_tried_at_fermi_levels": "above 3.20 eV and below 4.23 eV", "formation_energy_in_hse06_ev": -0.06, "formation_energy_in_r2scan_ev": 0.05, "bonds_of_the_added_F": "Al at 1.76, Al at 1.87, Al at 2.18 Å", "shortest_new_or_shortened_unbridged_contacts_between_the_films_cations": ["Al16–Al25 at 2.68 Å"], "trapped_pairs": [{"what": "a pair of electrons", "mainly_on": [{"atom": "Al16", "share": 0.31, "from_the_added_atom_angstrom": 3.2, "bonds": "O at 1.82, N at 1.87, O at 1.88, Al at 2.68 Å"}, {"atom": "Al25", "share": 0.17, "from_the_added_atom_angstrom": 2.2, "bonds": "O at 1.80, O at 1.80, O at 1.83, O at 2.05, F at 2.18, Al at 2.68 Å"}, {"atom": "N50", "share": 0.11, "from_the_added_atom_angstrom": 4.5, "bonds": "Al at 1.77, Al at 1.87, Al at 1.90, Al at 2.02 Å"}]}], "other_minima": [{"uncorrected_energy_over_this_in_hse06_ev": 0.6, "unpaired_electrons": 0, "carriers": "on or beside the defect"}], "unpaired_electrons_tried_in_either_method": [0, 2], "starts": {"HSE06": 2, "r²SCAN": 36}, "largest_force_ev_per_angstrom": 0.017, "relaxed_positions_of_atoms_that_moved_over_0.15_angstrom": {"Al1": [5.91, 9.06, 6.58], "Al3": [9.32, 1.27, 5.67], "Al5": [4.34, 1.23, 5.03], "Al6": [7.96, 0.8, 1.05], "Al7": [3.17, 2.54, 2.23], "Al9": [5.0, 2.14, 9.43], "Al10": [9.23, 9.38, 2.57], "Al11": [3.37, 8.7, 4.75], "Al12": [6.13, 7.8, 3.95], "Al13": [5.85, 3.27, 1.2], "Al14": [7.42, 5.98, 6.07], "Al15": [10.4, 1.61, 1.87], "Al17": [7.24, 10.69, 4.17], "Al19": [7.28, 8.4, 1.16], "Al23": [5.37, 0.23, 1.94], "Al24": [8.86, 4.05, 2.04], "Al25": [1.64, 1.11, 4.61], "Al26": [5.5, 5.31, 9.07], "Al27": [4.8, 6.26, 6.04], "Al29": [6.57, 2.6, 6.61], "Al33": [1.38, 9.14, -0.24], "Al36": [10.25, 6.84, 0.85], "Al37": [6.53, -0.03, 9.04], "Al38": [3.68, 3.9, 6.48], "Al39": [1.11, 2.32, 6.71], "Al40": [0.45, 3.73, 1.0], "Al43": [9.26, 3.95, 7.03], "Al44": [2.45, 10.41, 1.94], "Al45": [8.85, 8.72, 5.25], "N51": [7.0, 8.99, 4.99], "N53": [9.77, 5.02, 0.58], "N57": [4.95, 3.87, 10.04], "N58": [6.09, 1.45, 0.58], "N62": [7.4, 10.03, 2.18], "O64": [4.42, 3.73, 2.11], "O65": [7.41, 9.66, 7.52], "O70": [2.01, 3.85, 7.17], "O74": [9.64, 8.13, 3.78], "O75": [9.91, 10.55, 1.49], "O76": [4.97, 2.8, 5.88], "O78": [9.0, 6.77, 5.78], "O79": [7.54, 4.24, 6.58], "O82": [8.94, -0.06, 4.42], "O84": [3.01, 10.34, 4.17], "O85": [5.52, 0.84, 3.71], "O87": [1.78, 0.24, 0.34], "O89": [7.06, 4.23, 1.96], "O91": [3.7, 0.94, 1.9], "O92": [2.05, 7.53, 4.31], "O94": [2.77, 1.55, 6.26], "O97": [7.5, 1.57, 5.53], "O99": [4.8, 5.03, 7.42], "O100": [1.15, 1.04, 2.85], "O102": [9.03, 8.01, 1.26], "O103": [6.54, 7.12, 7.17], "O104": [3.38, 5.28, 5.39], "O105": [10.68, 2.27, 0.18], "O106": [0.41, 0.55, 5.79], "O109": [6.18, 1.76, 8.18], "O110": [8.66, 2.25, 1.85], "F112": [3.3, 2.37, 3.98]}}, {"charge": "−1", "unpaired_electrons": 1, "carriers": "some trapped elsewhere in the film", "lowest_of_the_charges_tried_at_fermi_levels": "above 4.23 eV", "formation_energy_in_hse06_ev": 4.17, "formation_energy_in_r2scan_ev": 3.46, "correction_included_in_hse06_ev": 0.23, "bonds_of_the_added_F": "Al at 1.86, Al at 1.90 Å", "shortest_new_or_shortened_unbridged_contacts_between_the_films_cations": ["Al5–Al25 at 2.62 Å", "Al7–Al25 at 2.80 Å", "Al5–Al7 at 2.81 Å"], "atoms_with_most_spin": [{"atom": "Al16", "spin": 0.28, "from_the_added_atom_angstrom": 1.9, "bonds": "O at 1.80, O at 1.84, F at 1.86, N at 1.95, Al at 2.84 Å"}, {"atom": "Al25", "spin": 0.16, "from_the_added_atom_angstrom": 3.2, "bonds": "O at 1.77, O at 1.84, O at 1.87, O at 2.02, Al at 2.62, Al at 2.80, Al at 2.84 Å"}, {"atom": "Al5", "spin": 0.1, "from_the_added_atom_angstrom": 3.7, "bonds": "O at 1.82, O at 1.83, O at 1.86, O at 2.20, Al at 2.62, Al at 2.81 Å"}], "trapped_pairs": [{"what": "a pair of electrons", "mainly_on": [{"atom": "Al5", "share": 0.18, "from_the_added_atom_angstrom": 3.7, "bonds": "O at 1.82, O at 1.83, O at 1.86, O at 2.20, Al at 2.62, Al at 2.81 Å"}, {"atom": "Al7", "share": 0.18, "from_the_added_atom_angstrom": 1.9, "bonds": "O at 1.78, O at 1.84, F at 1.90, N at 2.05, Al at 2.80, Al at 2.81 Å"}, {"atom": "Al25", "share": 0.17, "from_the_added_atom_angstrom": 3.2, "bonds": "O at 1.77, O at 1.84, O at 1.87, O at 2.02, Al at 2.62, Al at 2.80, Al at 2.84 Å"}]}], "other_minima": [{"uncorrected_energy_over_this_in_hse06_ev": 0.28, "unpaired_electrons": 1}], "unpaired_electrons_tried_in_either_method": [1], "starts": {"HSE06": 2, "r²SCAN": 29}, "largest_force_ev_per_angstrom": 0.017, "relaxed_positions_of_atoms_that_moved_over_0.15_angstrom": {"Al1": [5.86, 9.22, 6.53], "Al3": [9.39, 1.28, 5.65], "Al5": [4.37, 1.47, 4.89], "Al6": [7.93, 0.77, 1.05], "Al7": [3.05, 2.56, 2.66], "Al9": [5.01, 2.15, 9.47], "Al10": [9.21, 9.34, 2.51], "Al12": [6.14, 7.8, 3.93], "Al13": [5.79, 3.2, 1.31], "Al14": [7.46, 5.96, 6.04], "Al15": [10.33, 1.58, 1.91], "Al17": [7.27, 10.72, 4.13], "Al19": [7.26, 8.38, 1.13], "Al23": [5.29, 0.24, 1.93], "Al27": [4.89, 6.31, 6.14], "Al29": [6.61, 2.62, 6.62], "Al33": [1.39, 9.11, -0.19], "Al36": [10.25, 6.79, 0.84], "Al37": [6.54, -0.03, 9.02], "Al38": [3.71, 3.96, 6.54], "Al39": [1.11, 2.31, 6.78], "Al44": [2.39, 10.39, 2.07], "Al45": [8.84, 8.75, 5.23], "N51": [6.98, 9.03, 4.97], "N58": [6.07, 1.41, 0.57], "N61": [4.16, 8.02, 6.31], "N62": [7.4, 9.98, 2.17], "O64": [4.39, 3.65, 2.24], "O67": [4.81, -0.64, 8.46], "O70": [1.99, 3.89, 7.12], "O74": [9.61, 8.14, 3.76], "O75": [9.89, 10.52, 1.45], "O76": [5.0, 2.9, 5.89], "O78": [9.01, 6.79, 5.76], "O79": [7.61, 4.24, 6.54], "O81": [4.9, 10.7, 6.02], "O82": [8.96, -0.04, 4.42], "O85": [5.6, 0.94, 3.65], "O87": [1.75, 0.22, 0.41], "O89": [7.03, 4.19, 2.0], "O91": [3.63, 0.95, 1.98], "O97": [7.55, 1.6, 5.54], "O99": [4.82, 5.04, 7.52], "O100": [1.03, 1.02, 2.94], "O102": [9.02, 7.98, 1.22], "O103": [6.54, 7.04, 7.16], "O104": [3.44, 5.36, 5.49], "O109": [6.17, 1.79, 8.18], "O110": [8.59, 2.2, 1.9], "F112": [2.06, 3.98, 3.45]}}]}